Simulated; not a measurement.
{"series": "On fluorinated β-Ga₂O₃(010), with 11.6 F per nm², BL₃ hands one L to one Ga atom, and leaves with one of the surface's halogen atoms", "what_changes": "the ligand L", "about": "These values are gathered from the members' own records, and the series may have further members that aren't given here. A pair of members is compared in the methods that have both. The methods disagree on it if two put it in opposite orders, each by more than any stated margin, and it's otherwise too close to tell if one is within that margin. Signs are counted likewise. A percentage is null where the mean size is within the margin. Agreement between methods doesn't show that they're right.", "quantities": [{"quantity": "the barrier from the lowest earlier minimum on the surface to the saddle, in eV", "methods_and_checks": ["A model of a step in thermal atomic layer etching. Materials and reagents are varied systematically, so this pair needn't be a known or workable etch. A star marks what is bound to the surface. Each gas is the one written molecule, though some would condense or form dimers, as those of Al and Ga do strongly. Plane-wave PAW DFT on slabs in the DFT code, with no zero-point terms. A learned potential proposed the structures, r²SCAN+rVV10 converged them, and any other method is a single point on those. This sort missed our check against the temperatures at which chlorosilanes begin to exchange Cl for F on fluoride powders, which tests only an order. Over 14 cases, the path's highest point over the free reagent in r²SCAN+rVV10 put 16 of 22 like pairs (73%) in the measured order, where the mark was 75% and chance gives 50%. No other reagent or sort of surface was tested. Si(CH₃)₄, which doesn't react, lay above SiCl₄ on 5 of the 5 fluorides that have both values, where the mark was 5 of 6. No single step's measured barrier was found. RPBE has no dispersion term, so can put a state that dispersion binds, as it does a large adsorbed molecule, far too high. The methods' agreement is therefore also counted without it. A search with twice the effort and another seed led DFT to a highest saddle or a product over 0.1 eV lower in 8 of 28 repeated cases (by up to 1.19 eV), and to another sort of outcome in 3. On bare oxides alone, it found a lower one in 4 of 7. "], "members": [{"member": "Br", "note": "F* + BBr₃ → Br* + BFBr₂. B goes to a terminal F that isn't bonded to that Ga atom. Once the gas had left, the ligand moved to another atom. It's on the prepared surface, which can rebuild to a lower form. No saddle was found on its path, and the barrier is unknown."}, {"member": "CH₃", "note": "F* + B(CH₃)₃ → CH₃* + BF(CH₃)₂. B goes to a bridging F of the same Ga atom. It's on the prepared surface, which can rebuild to a lower form.", "r²SCAN+rVV10": 0.36, "HSE06-D3(BJ)": 0.3, "rev-vdW-DF2": 0.38, "RPBE": 0.43, "ωB97M-V": 0.37}, {"member": "Cl", "note": "F* + BCl₃ → Cl* + BFCl₂. B goes to a terminal F that isn't bonded to that Ga atom. Once the gas had left, the ligand moved to another atom. It's on the prepared surface, which can rebuild to a lower form. The path rises with no saddle."}, {"member": "NMe₂", "note": "F* + B(NMe₂)₃ → NMe₂* + BF(NMe₂)₂. NMe₂ is dimethylamide. B goes to a terminal F that isn't bonded to that Ga atom. The B–F bond forms before the path's start. A rough scan in DFT drew that bond out to 2.55 Å, where the N was still on the Ga, and the energy had reached the saddle's and was still rising. So the way into that adduct is unknown. In r²SCAN+rVV10 this path's own products lie 0.2 eV above the saddle. No path was converged up to one of its minima, so a higher saddle may lie there. It's on the prepared surface, which can rebuild to a lower form. Its own record lists a doubt.", "r²SCAN+rVV10": 0.65, "HSE06-D3(BJ)": 0.73, "rev-vdW-DF2": 0.64, "RPBE": 0.74}, {"member": "OCH₃", "note": "F* + B(OCH₃)₃ → OCH₃* + BF(OCH₃)₂. B goes to a bridging F of the same Ga atom. In r²SCAN+rVV10 this path's own products lie 0.3 eV above the saddle. No path was converged up to one of its minima, so a higher saddle may lie there. In r²SCAN+rVV10 another proposed path, which wasn't followed, has a saddle 0.9 eV lower. It's on the prepared surface, which can rebuild to a lower form. Its path's highest saddle is another motion's."}], "agreement": {"margin": 0.03, "all methods but RPBE": {"on_each_member's_sign": {"agree": 2, "disagree": 0}, "on_each_pair's_order": {"agree": 1, "disagree": 0}}, "all methods": {"on_each_member's_sign": {"agree": 2, "disagree": 0}, "on_each_pair's_order": {"agree": 1, "disagree": 0}}, "HSE06-D3(BJ) against r²SCAN+rVV10": {"on_each_member's_sign": {"agree": 2, "disagree": 0}, "on_each_pair's_order": {"agree": 1, "disagree": 0}, "mean_difference": 0.01, "mean_absolute_difference_as_percent_of_the_mean_size": 13.9, "mean_absolute_difference_in_changes_between_members_as_percent_of_their_mean_size": 48.3}, "rev-vdW-DF2 against r²SCAN+rVV10": {"on_each_member's_sign": {"agree": 2, "disagree": 0}, "on_each_pair's_order": {"agree": 1, "disagree": 0}, "mean_difference": 0.005, "mean_absolute_difference_as_percent_of_the_mean_size": 3.0, "mean_absolute_difference_in_changes_between_members_as_percent_of_their_mean_size": 10.3}, "RPBE against r²SCAN+rVV10": {"on_each_member's_sign": {"agree": 2, "disagree": 0}, "on_each_pair's_order": {"agree": 1, "disagree": 0}, "mean_difference": 0.08, "mean_absolute_difference_as_percent_of_the_mean_size": 15.8, "mean_absolute_difference_in_changes_between_members_as_percent_of_their_mean_size": 6.9}}}, {"quantity": "the largest rise on the whole way from the reactants to the products, any desorption included, in eV", "methods_and_checks": ["A model of a step in thermal atomic layer etching. Materials and reagents are varied systematically, so this pair needn't be a known or workable etch. A star marks what is bound to the surface. Each gas is the one written molecule, though some would condense or form dimers, as those of Al and Ga do strongly. Plane-wave PAW DFT on slabs in the DFT code, with no zero-point terms. A learned potential proposed the structures, r²SCAN+rVV10 converged them, and any other method is a single point on those. This sort missed our check against the temperatures at which chlorosilanes begin to exchange Cl for F on fluoride powders, which tests only an order. Over 14 cases, the path's highest point over the free reagent in r²SCAN+rVV10 put 16 of 22 like pairs (73%) in the measured order, where the mark was 75% and chance gives 50%. No other reagent or sort of surface was tested. Si(CH₃)₄, which doesn't react, lay above SiCl₄ on 5 of the 5 fluorides that have both values, where the mark was 5 of 6. No single step's measured barrier was found. RPBE has no dispersion term, so can put a state that dispersion binds, as it does a large adsorbed molecule, far too high. The methods' agreement is therefore also counted without it. A search with twice the effort and another seed led DFT to a highest saddle or a product over 0.1 eV lower in 8 of 28 repeated cases (by up to 1.19 eV), and to another sort of outcome in 3. On bare oxides alone, it found a lower one in 4 of 7. "], "members": [{"member": "Br", "note": "F* + BBr₃ → Br* + BFBr₂. B goes to a terminal F that isn't bonded to that Ga atom. Once the gas had left, the ligand moved to another atom. It's on the prepared surface, which can rebuild to a lower form. No saddle was found on its path, and the barrier is unknown."}, {"member": "CH₃", "note": "F* + B(CH₃)₃ → CH₃* + BF(CH₃)₂. B goes to a bridging F of the same Ga atom. It's on the prepared surface, which can rebuild to a lower form.", "r²SCAN+rVV10": 1.2, "HSE06-D3(BJ)": 0.99, "rev-vdW-DF2": 0.83, "RPBE": 1.06, "ωB97M-V": 1.16}, {"member": "Cl", "note": "F* + BCl₃ → Cl* + BFCl₂. B goes to a terminal F that isn't bonded to that Ga atom. Once the gas had left, the ligand moved to another atom. The path was followed only to where the leaving halogen is still bonded to the surface, so a saddle may follow, and the rise may be larger. It's on the prepared surface, which can rebuild to a lower form. In r²SCAN+rVV10 it is the leaving molecule's desorption (with any later settling of the surface), after the exchange, from the most strongly bound state that a separate search found, into which no path was calculated. Along the path alone it's 0.63 eV. No saddle was found on its path. Its own record lists a doubt. ", "HSE06-D3(BJ)": 0.8, "rev-vdW-DF2": 0.6, "RPBE": 0.0, "ωB97M-V": 0.95}, {"member": "NMe₂", "note": "F* + B(NMe₂)₃ → NMe₂* + BF(NMe₂)₂. NMe₂ is dimethylamide. B goes to a terminal F that isn't bonded to that Ga atom. The B–F bond forms before the path's start. A rough scan in DFT drew that bond out to 2.55 Å, where the N was still on the Ga, and the energy had reached the saddle's and was still rising. So the way into that adduct is unknown. In r²SCAN+rVV10 this path's own products lie 0.2 eV above the saddle. No path was converged up to one of its minima, so a higher saddle may lie there. It's on the prepared surface, which can rebuild to a lower form. In r²SCAN+rVV10 it is the leaving molecule's desorption (with any later settling of the surface), after the exchange, from the most strongly bound state that a separate search found, into which no path was calculated. Along the path alone it's 0.87 eV. Its own record lists a doubt. ", "HSE06-D3(BJ)": 0.95, "rev-vdW-DF2": 0.82, "RPBE": 1.4}, {"member": "OCH₃", "note": "F* + B(OCH₃)₃ → OCH₃* + BF(OCH₃)₂. B goes to a bridging F of the same Ga atom. In r²SCAN+rVV10 this path's own products lie 0.3 eV above the saddle. No path was converged up to one of its minima, so a higher saddle may lie there. In r²SCAN+rVV10 another proposed path, which wasn't followed, has a saddle 0.9 eV lower. It's on the prepared surface, which can rebuild to a lower form. Its rise runs up to a product that has a lower form."}]}, {"quantity": "the saddle's energy from the gas, in eV", "methods_and_checks": ["A model of a step in thermal atomic layer etching. Materials and reagents are varied systematically, so this pair needn't be a known or workable etch. A star marks what is bound to the surface. Each gas is the one written molecule, though some would condense or form dimers, as those of Al and Ga do strongly. Plane-wave PAW DFT on slabs in the DFT code, with no zero-point terms. A learned potential proposed the structures, r²SCAN+rVV10 converged them, and any other method is a single point on those. This sort missed our check against the temperatures at which chlorosilanes begin to exchange Cl for F on fluoride powders, which tests only an order. Over 14 cases, the path's highest point over the free reagent in r²SCAN+rVV10 put 16 of 22 like pairs (73%) in the measured order, where the mark was 75% and chance gives 50%. No other reagent or sort of surface was tested. Si(CH₃)₄, which doesn't react, lay above SiCl₄ on 5 of the 5 fluorides that have both values, where the mark was 5 of 6. No single step's measured barrier was found. RPBE has no dispersion term, so can put a state that dispersion binds, as it does a large adsorbed molecule, far too high. The methods' agreement is therefore also counted without it. A search with twice the effort and another seed led DFT to a highest saddle or a product over 0.1 eV lower in 8 of 28 repeated cases (by up to 1.19 eV), and to another sort of outcome in 3. On bare oxides alone, it found a lower one in 4 of 7. "], "members": [{"member": "Br", "note": "F* + BBr₃ → Br* + BFBr₂. B goes to a terminal F that isn't bonded to that Ga atom. Once the gas had left, the ligand moved to another atom. It's on the prepared surface, which can rebuild to a lower form. No saddle was found on its path, and the barrier is unknown."}, {"member": "CH₃", "note": "F* + B(CH₃)₃ → CH₃* + BF(CH₃)₂. B goes to a bridging F of the same Ga atom. It's on the prepared surface, which can rebuild to a lower form.", "r²SCAN+rVV10": -0.27, "HSE06-D3(BJ)": -0.19, "rev-vdW-DF2": -0.02, "RPBE": 1.06, "ωB97M-V": -0.19}, {"member": "Cl", "note": "F* + BCl₃ → Cl* + BFCl₂. B goes to a terminal F that isn't bonded to that Ga atom. Once the gas had left, the ligand moved to another atom. It's on the prepared surface, which can rebuild to a lower form. The path rises with no saddle."}, {"member": "NMe₂", "note": "F* + B(NMe₂)₃ → NMe₂* + BF(NMe₂)₂. NMe₂ is dimethylamide. B goes to a terminal F that isn't bonded to that Ga atom. The B–F bond forms before the path's start. A rough scan in DFT drew that bond out to 2.55 Å, where the N was still on the Ga, and the energy had reached the saddle's and was still rising. So the way into that adduct is unknown. In r²SCAN+rVV10 this path's own products lie 0.2 eV above the saddle. No path was converged up to one of its minima, so a higher saddle may lie there. It's on the prepared surface, which can rebuild to a lower form. Its own record lists a doubt.", "r²SCAN+rVV10": -0.73, "HSE06-D3(BJ)": -0.49, "rev-vdW-DF2": -0.41, "RPBE": 1.4}, {"member": "OCH₃", "note": "F* + B(OCH₃)₃ → OCH₃* + BF(OCH₃)₂. B goes to a bridging F of the same Ga atom. In r²SCAN+rVV10 this path's own products lie 0.3 eV above the saddle. No path was converged up to one of its minima, so a higher saddle may lie there. In r²SCAN+rVV10 another proposed path, which wasn't followed, has a saddle 0.9 eV lower. It's on the prepared surface, which can rebuild to a lower form. Its path's highest saddle is another motion's."}], "agreement": {"margin": 0.03, "all methods but RPBE": {"on_each_member's_sign": {"agree": 1, "disagree": 0, "too_close_to_tell": 1}, "on_each_pair's_order": {"agree": 1, "disagree": 0}}, "all methods": {"on_each_member's_sign": {"agree": 0, "disagree": 2}, "on_each_pair's_order": {"agree": 0, "disagree": 1}}, "HSE06-D3(BJ) against r²SCAN+rVV10": {"on_each_member's_sign": {"agree": 2, "disagree": 0}, "on_each_pair's_order": {"agree": 1, "disagree": 0}, "mean_difference": 0.16, "mean_absolute_difference_as_percent_of_the_mean_size": 32.0, "mean_absolute_difference_in_changes_between_members_as_percent_of_their_mean_size": 34.8}, "rev-vdW-DF2 against r²SCAN+rVV10": {"on_each_member's_sign": {"agree": 1, "disagree": 0, "too_close_to_tell": 1}, "on_each_pair's_order": {"agree": 1, "disagree": 0}, "mean_difference": 0.285, "mean_absolute_difference_as_percent_of_the_mean_size": 57.0, "mean_absolute_difference_in_changes_between_members_as_percent_of_their_mean_size": 15.2}, "RPBE against r²SCAN+rVV10": {"on_each_member's_sign": {"agree": 0, "disagree": 2}, "on_each_pair's_order": {"agree": 0, "disagree": 1}, "mean_difference": 1.73, "mean_absolute_difference_as_percent_of_the_mean_size": 346.0, "mean_absolute_difference_in_changes_between_members_as_percent_of_their_mean_size": 173.9}}}, {"quantity": "the adsorption energy, in eV", "methods_and_checks": ["A model of a step in thermal atomic layer etching. Materials and reagents are varied systematically, so this pair needn't be a known or workable etch. A star marks what is bound to the surface. Each gas is the one written molecule, though some would condense or form dimers, as those of Al and Ga do strongly. Plane-wave PAW DFT on slabs in the DFT code, with no zero-point terms. A learned potential proposed the structures, r²SCAN+rVV10 converged them, and any other method is a single point on those. This sort missed our check against the temperatures at which chlorosilanes begin to exchange Cl for F on fluoride powders, which tests only an order. Over 14 cases, the path's highest point over the free reagent in r²SCAN+rVV10 put 16 of 22 like pairs (73%) in the measured order, where the mark was 75% and chance gives 50%. No other reagent or sort of surface was tested. Si(CH₃)₄, which doesn't react, lay above SiCl₄ on 5 of the 5 fluorides that have both values, where the mark was 5 of 6. No single step's measured barrier was found. RPBE has no dispersion term, so can put a state that dispersion binds, as it does a large adsorbed molecule, far too high. The methods' agreement is therefore also counted without it. A search with twice the effort and another seed led DFT to a highest saddle or a product over 0.1 eV lower in 8 of 28 repeated cases (by up to 1.19 eV), and to another sort of outcome in 3. On bare oxides alone, it found a lower one in 4 of 7. "], "members": [{"member": "Br", "note": "F* + BBr₃ → Br* + BFBr₂. The gas is bound as an adduct, by its B to the surface's F. Once the gas had left, the ligand moved to another atom. It's on the prepared surface, which can rebuild to a lower form.", "r²SCAN+rVV10": -1.8, "HSE06-D3(BJ)": -1.8, "rev-vdW-DF2": -1.51, "RPBE": -0.36, "ωB97M-V": -1.76}, {"member": "CH₃", "note": "F* + B(CH₃)₃ → CH₃* + BF(CH₃)₂. The gas is bound as an adduct, by its B to the surface's F. It's on the prepared surface, which can rebuild to a lower form.", "r²SCAN+rVV10": -0.62, "HSE06-D3(BJ)": -0.49, "rev-vdW-DF2": -0.4, "RPBE": 0.63, "ωB97M-V": -0.56}, {"member": "Cl", "note": "F* + BCl₃ → Cl* + BFCl₂. The gas is bound as an adduct, by its B to the surface's F. Once the gas had left, the ligand moved to another atom. It's on the prepared surface, which can rebuild to a lower form. Its own record lists a doubt.", "r²SCAN+rVV10": -1.56, "HSE06-D3(BJ)": -1.49, "rev-vdW-DF2": -1.26, "RPBE": -0.19, "ωB97M-V": -1.53}, {"member": "NMe₂", "note": "F* + B(NMe₂)₃ → NMe₂* + BF(NMe₂)₂. NMe₂ is dimethylamide. It's on the prepared surface, which can rebuild to a lower form. Its own record lists a doubt.", "r²SCAN+rVV10": -1.38, "HSE06-D3(BJ)": -1.22, "rev-vdW-DF2": -1.05, "RPBE": 0.65}, {"member": "OCH₃", "note": "F* + B(OCH₃)₃ → OCH₃* + BF(OCH₃)₂. The gas is bound as an adduct, by its B to the surface's F. It's on the prepared surface, which can rebuild to a lower form. Its own record lists a doubt.", "r²SCAN+rVV10": -2.07, "HSE06-D3(BJ)": -1.85, "rev-vdW-DF2": -1.63, "RPBE": -0.14, "ωB97M-V": -2.07}], "agreement": {"margin": 0.03, "all methods but RPBE": {"on_each_member's_sign": {"agree": 5, "disagree": 0}, "on_each_pair's_order": {"agree": 10, "disagree": 0}}, "all methods": {"on_each_member's_sign": {"agree": 3, "disagree": 2}, "on_each_pair's_order": {"agree": 7, "disagree": 2, "too_close_to_tell": 1}}, "HSE06-D3(BJ) against r²SCAN+rVV10": {"on_each_member's_sign": {"agree": 5, "disagree": 0}, "on_each_pair's_order": {"agree": 10, "disagree": 0}, "mean_difference": 0.116, "mean_absolute_difference_as_percent_of_the_mean_size": 7.8, "mean_absolute_difference_in_changes_between_members_as_percent_of_their_mean_size": 16.0}, "rev-vdW-DF2 against r²SCAN+rVV10": {"on_each_member's_sign": {"agree": 5, "disagree": 0}, "on_each_pair's_order": {"agree": 10, "disagree": 0}, "mean_difference": 0.316, "mean_absolute_difference_as_percent_of_the_mean_size": 21.3, "mean_absolute_difference_in_changes_between_members_as_percent_of_their_mean_size": 14.5}, "ωB97M-V against r²SCAN+rVV10": {"on_each_member's_sign": {"agree": 4, "disagree": 0}, "on_each_pair's_order": {"agree": 6, "disagree": 0}, "mean_difference": 0.0325, "mean_absolute_difference_as_percent_of_the_mean_size": 2.1, "mean_absolute_difference_in_changes_between_members_as_percent_of_their_mean_size": 4.1}, "RPBE against r²SCAN+rVV10": {"on_each_member's_sign": {"agree": 3, "disagree": 2}, "on_each_pair's_order": {"agree": 7, "disagree": 2, "too_close_to_tell": 1}, "mean_difference": 1.6, "mean_absolute_difference_as_percent_of_the_mean_size": 107.9, "mean_absolute_difference_in_changes_between_members_as_percent_of_their_mean_size": 63.9}}}, {"quantity": "the reaction energy, in eV", "methods_and_checks": ["A model of a step in thermal atomic layer etching. Materials and reagents are varied systematically, so this pair needn't be a known or workable etch. A star marks what is bound to the surface. Each gas is the one written molecule, though some would condense or form dimers, as those of Al and Ga do strongly. Plane-wave PAW DFT on slabs in the DFT code, with no zero-point terms. A learned potential proposed the structures, r²SCAN+rVV10 converged them, and any other method is a single point on those. This sort missed our check against the temperatures at which chlorosilanes begin to exchange Cl for F on fluoride powders, which tests only an order. Over 14 cases, the path's highest point over the free reagent in r²SCAN+rVV10 put 16 of 22 like pairs (73%) in the measured order, where the mark was 75% and chance gives 50%. No other reagent or sort of surface was tested. Si(CH₃)₄, which doesn't react, lay above SiCl₄ on 5 of the 5 fluorides that have both values, where the mark was 5 of 6. No single step's measured barrier was found. RPBE has no dispersion term, so can put a state that dispersion binds, as it does a large adsorbed molecule, far too high. The methods' agreement is therefore also counted without it. A search with twice the effort and another seed led DFT to a highest saddle or a product over 0.1 eV lower in 8 of 28 repeated cases (by up to 1.19 eV), and to another sort of outcome in 3. On bare oxides alone, it found a lower one in 4 of 7. "], "members": [{"member": "Br", "note": "F* + BBr₃ → Br* + BFBr₂. It's on the prepared surface, which can rebuild to a lower form. The surface after is in the lowest form that was found with the ligand on that atom, and not the path's own.", "r²SCAN+rVV10": -1.28, "rev-vdW-DF2": -1.23, "RPBE": -1.01, "HSE06-D3(BJ)": -1.39, "ωB97M-V": -1.29}, {"member": "CH₃", "note": "F* + B(CH₃)₃ → CH₃* + BF(CH₃)₂. It's on the prepared surface, which can rebuild to a lower form. The surface after is in the lowest form that was found with the ligand on that atom, and not the path's own. In that form, 3 of the surface's own F have gone to new sites, and that state's energy includes this, on which the methods can differ much.", "r²SCAN+rVV10": -0.59, "rev-vdW-DF2": -0.81, "RPBE": -1.0, "HSE06-D3(BJ)": -0.86, "ωB97M-V": -0.6}, {"member": "Cl", "note": "F* + BCl₃ → Cl* + BFCl₂. It's on the prepared surface, which can rebuild to a lower form. The surface after is in the lowest form that was found with the ligand on that atom, and not the path's own. Its own record lists a doubt.", "r²SCAN+rVV10": -0.99, "RPBE": -0.76, "HSE06-D3(BJ)": -1.07, "ωB97M-V": -1.0}, {"member": "NMe₂", "note": "F* + B(NMe₂)₃ → NMe₂* + BF(NMe₂)₂. NMe₂ is dimethylamide. It's on the prepared surface, which can rebuild to a lower form. The surface after is in the lowest form that was found with the ligand on that atom, and not the path's own. Its own record lists a doubt.", "r²SCAN+rVV10": -1.19, "rev-vdW-DF2": -1.18, "RPBE": -0.87, "HSE06-D3(BJ)": -1.23, "ωB97M-V": -1.22}, {"member": "OCH₃", "note": "F* + B(OCH₃)₃ → OCH₃* + BF(OCH₃)₂. It's on the prepared surface, which can rebuild to a lower form. The surface after is in the lowest form that was found with the ligand on that atom, and not the path's own. Its own record lists a doubt.", "r²SCAN+rVV10": -0.34, "rev-vdW-DF2": -0.36, "RPBE": -0.2, "HSE06-D3(BJ)": -0.37, "ωB97M-V": -0.36}]}]}